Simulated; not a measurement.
{"material": "amorphous Fe₅₂P₂₅Co₂₃", "nominal_atomic_percent": {"Co": 23.0, "Fe": 52.0, "P": 25.0}, "how_its_cells_were_made": "The learned potential PET-OMat-S 1.0 cooled 4 melts of about 100 atoms (starting temperature 1500 to 1600 K) at 17 to 18 K/ps, with its pressure corrected to DFT's, to 45% of their starting temperature, and then to 300 K in a few ps. VASP, in r²SCAN at one k-point, with collinear spin from a ferromagnetic start, then relaxed each glass's atoms and volume at 0 K. So fast a quench leaves more disorder than a real glass has, and the composition may really crystallise or unmix.", "cell": "Number 1 of 4. One cell's values scatter about the glass's.", "atoms_in_the_cell": {"Co": 23, "Fe": 52, "P": 25}, "structure": {"method": "A learned potential's quench, relaxed in r²SCAN by VASP.", "cubic_cell_side_angstrom": 10.463, "positions_angstrom": {"Co": [[9.05, 5.14, 1.16], [10.31, 3.01, 0.35], [0.3, 10.38, 5.9], [1.71, 7.39, 3.42], [4.18, 8.59, 3.7], [9.74, 7.92, 2.15], [8.72, 8.32, 5.97], [7.15, 8.48, 9.48], [6.55, 0.51, 9.22], [4.53, 9.41, 9.13], [5.77, 2.48, 3.91], [8.95, 7.22, 8.32], [1.26, 4.87, 1.04], [3.23, 3.4, 0.65], [7.44, 7.17, 1.64], [4.52, 0.35, 5.17], [9.8, 6.41, 4.34], [2.06, 9.76, 10.01], [5.26, 7.14, 8.51], [7.4, 6.01, 5.4], [0.49, 8.49, 7.26], [2.05, 1.72, 9.18], [2.29, 10.24, 7.6]], "Fe": [[8.79, 9.86, 8.08], [10.22, 6.01, 6.7], [10.16, 5.28, 9.42], [3.39, 2.55, 4.11], [2.04, 0.93, 1.41], [6.66, 3.66, 0.78], [5.79, 6.67, 3.52], [4.87, 2.7, 6.26], [3.45, 6.31, 1.58], [10.15, 3.92, 3.19], [8.19, 2.15, 3.85], [4.91, 4.9, 10.02], [2.25, 4.69, 3.36], [5.36, 7.64, 0.53], [2.49, 9.08, 5.39], [8.52, 1.93, 7.95], [9.84, 2.33, 5.88], [4.08, 1.15, 10.45], [2.32, 2.15, 6.47], [8.39, 9.79, 3.29], [6.22, 3.02, 8.72], [7.47, 4.58, 3.24], [1.24, 7.36, 0.71], [7.32, 3.14, 5.93], [6.92, 1.18, 1.81], [0.1, 3.24, 8.01], [9.83, 1.13, 1.98], [2.81, 7.82, 7.91], [8.2, 1.63, 10.32], [3.72, 3.49, 8.39], [2.69, 5.86, 9.67], [5.88, 4.97, 7.29], [4.35, 1.05, 7.93], [7.16, 5.74, 9.53], [4.68, 4.52, 2.89], [6.22, 9.05, 2.48], [8.3, 9.77, 0.68], [10.38, 0.68, 9.97], [6.38, 9.41, 7.24], [4.64, 0.44, 2.48], [6.48, 8.72, 4.97], [3.54, 4.59, 5.65], [0.94, 4.1, 5.42], [1.19, 1.9, 4.03], [1.74, 4.92, 7.59], [4.72, 7.21, 5.99], [10.13, 8.7, 9.83], [2.78, 9.08, 1.84], [8.07, 0.31, 5.76], [0.81, 9.78, 3.41], [8.34, 4.68, 7.52], [2.04, 6.62, 5.82]], "P": [[3.32, 7.94, 10.24], [7.99, 7.5, 3.71], [2.81, 0.22, 3.75], [4.2, 9.3, 6.83], [9.06, 4.45, 5.19], [0.44, 9.63, 1.25], [5.98, 5.66, 1.43], [7.06, 7.16, 7.27], [8.46, 3.73, 9.58], [6.51, 1.27, 7.11], [0.3, 6.01, 2.49], [8.86, 7.12, 0.09], [0.84, 7.02, 8.73], [5.73, 9.95, 0.5], [9.8, 0.74, 4.24], [0.38, 8.23, 5.04], [5.75, 4.5, 4.94], [8.52, 2.99, 1.79], [3.6, 6.42, 4.03], [1.43, 2.94, 2.06], [6.44, 0.4, 3.99], [1.64, 3.82, 9.6], [3.81, 5.73, 7.61], [0.33, 0.95, 7.74], [4.92, 2.56, 1.8]]}}, "density": {"method": "The volume that VASP's r²SCAN gave after the learned potential's quench.", "known_error": "Against 31 measured amorphous metals it was 3% high on average, and its root-mean-square error in a change was 9%.", "g_per_cm3": 7.3}}